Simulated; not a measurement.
{"formula": "HfS", "space_group": "P6_3/mmc", "property": "electric field gradients and quadrupole couplings", "method": {"name": "r²SCAN", "program": "dft", "known_error": "In our tests on 74 crystals, 83 quadrupole couplings of various elements lay typically 10% from the measured ones, and within 25% four times in five, though small ones can be far off."}, "notes": ["The gradients are for atoms at rest. Vzz is the tensor's principal value of largest size. A coupling is the size of eQVzz/h, for the isotope's tabulated quadrupole moment Q (Stone, IAEA, INDC(NDS)-0833, 2021).", "Spin–orbit coupling is left out, which can move the gradients at and beside Hf. In our tests it moved some heavy elements' by next to nothing, and Bi's in Bi₂Se₃ by over half."], "caution": "Some of these results are doubtful; see the notes after them.", "structure": {"cell": {"a": 3.331, "c": 7.056}, "sites": [["Hf", "2a", 0, 0, 0], ["S", "2c", "1/3", "2/3", 0.25]], "relaxed_in": "r²SCAN", "starting_structure": "a calculated one from the Alexandria database"}, "values": {"sites": {"Hf": {"Vzz_1e21_V_per_m2": null}, "S": {"Vzz_1e21_V_per_m2": 4.26, "asymmetry": 0.0, "Vzz_axis": "along c", "isotope": "33S", "quadrupole_coupling_size_MHz": 7.15, "highest_NQR_line_MHz": 3.57}}}, "ground_state": {"method": "r²SCAN", "program": "dft", "energy_above_hull_meV_per_atom": 144, "magnetic_order": "none"}, "notes_on_the_results": {"notes": ["In 10²¹ V/m², Vzz comes out as −0.15 (asymmetry 0.00) at Hf. That isn't given as a value, since it changes much with the k-points.", "By Löwdin's projections, S's p orbital along the axis of Vzz holds 1.47 electrons, and the two across it 1.53 each on average. These counts move charge from anions to cations, so they compare only between sites with like neighbours, and to about 0.03 electron. In our tests an imbalance of under 0.2 electron followed the gradient poorly.", "The remaining notes are on the crystal's structure and ground state.", "The crystal lies 144 meV per atom above another structure of this formula, one from the Materials Project in space group P-6m2."]}, "run_times": {"this_property": ["r²SCAN single point with electric field gradients (4 atoms, 18,496 k-points): 23 s on 16 vCPUs (Intel Xeon).", "r²SCAN single point with electric field gradients (4 atoms, 7,500 k-points): 42 s on 4 vCPUs (Intel Xeon).", "r²SCAN single point (4 atoms, 4,000 k-points): 37 s on 4 vCPUs (Intel Xeon).", "Together these used 11 vCPU-minutes."]}}